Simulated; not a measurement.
{"formula": "Ba2MgIr", "space_group": "R3m", "property": "plasma frequency and Fermi velocity", "method": {"name": "r²SCAN+rVV10", "program": "The DFT code and BoltzTraP2 26.3.1", "known_error": "In our tests on 28 metals, its plasma frequencies missed the measured ones by 13% in the median and were mostly too high, most of all in the magnets Fe and FeSn, at 1.7 and 2.6 times the measured."}, "notes": ["BoltzTraP2 interpolated the bands from 4743 irreducible k-points. The sums over the Fermi surface are at 300 K, without spin–orbit coupling. The plasma frequency is Drude's, unscreened. All electrons are taken to have one mean free path λ, which isn't calculated. Correlations that make electrons heavier are left out.", "These are the figures of the magnetic order that is given, and can change much with that order."], "caution": "The crystal's structure or ground state is in some doubt; see the notes after the results.", "structure": {"cell": {"a": 4.573, "c": 25.28}, "sites": [["Ba", "3a", 0, 0, 0], ["Ba", "3a", 0, 0, 0.1678], ["Mg", "3a", 0, 0, 0.4172], ["Ir", "3a", 0, 0, 0.751]], "relaxed_in": "r²SCAN+rVV10", "starting_structure": "a calculated one from the Alexandria database"}, "values": {"plasma_frequency_eV": 1.1, "rms_fermi_velocity_1e5_m_per_s": 1.95, "resistivity_times_mean_free_path_1e-16_ohm_m2": 92.6, "lowest_plasma_frequency_eV": 0.27, "highest_plasma_frequency_eV": 1.33, "resistivity_times_mean_free_path_along_best_axis_1e-16_ohm_m2": 63.6, "resistivity_times_mean_free_path_along_worst_axis_1e-16_ohm_m2": null}, "ground_state": {"method": "r²SCAN+rVV10", "program": "dft", "energy_above_hull_meV_per_atom": 75, "magnetic_order": "antiferromagnetic"}, "notes_on_the_results": {"notes": ["The plasma frequency is 1.33 eV in the ab plane and 0.27 along c, with a root mean square of 1.10. On their own k-mesh, these sums have 0.46 states per eV and atom at the Fermi level.", "The resistivity times λ is 63.6 × 10⁻¹⁶ Ω m² in the ab plane and 1000 along c, with a harmonic mean of 92.6. A product of over 999 isn't given as a value, since it is only rough, and the k-mesh's noise can make it far too low.", "The remaining notes are on the crystal's structure and ground state.", "Each spin is spread over several atoms or lies between them. The spin density's absolute value adds up to 0.87 μB per formula unit, and the moments within atomic spheres, without their signs, to 0.09. The state that counts as parallel spins has a net moment of 0.53 μB per formula unit. DFT often gives a metal weak moments that the real one lacks, so this one's may not be real.", "A further run with spin–orbit coupling ended with markedly other moments than the ground state's, which may or may not be the coupling's doing."]}, "run_times": {"this_property": ["r²SCAN+rVV10 single point with band energies, 2 runs (8 atoms, 968 k-points, spin-polarised): 3.3 min (bands at 30 k-points) and 3.9 min (bands at 72 k-points) on 4 vCPUs (Intel Xeon).", "r²SCAN+rVV10 single point with band energies, 14 runs (8 atoms, 968 k-points, spin-polarised): from 54 s (bands at 198 k-points) to 11 min (bands at 728 k-points) on 16 vCPUs (Intel Xeon), summing to 58 min.", "BoltzTraP2, band interpolation and Boltzmann transport, 5 runs (8 atoms): from 4 s (8 bands, 30 irreducible k-points) to 19 s (8 bands, 1,456 irreducible k-points) on 4 vCPUs (AMD EPYC), summing to 48 s.", "BoltzTraP2, band interpolation and Boltzmann transport (8 atoms, 10 bands, 4,743 irreducible k-points): 1.9 min on 32 vCPUs (AMD EPYC).", "Together these used 17 vCPU-hours."]}}